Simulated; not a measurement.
{"formula": "GeSi3O8", "space_group": "P3_221", "property": "point defect", "of": {"defect": "Ge vacancy"}, "method": {"name": "r²SCAN supercell at one k-point, searched from several starting structures in PBEsol, corrected for its size, and set against HSE06's band edges", "program": "VASP 6.6.1, with our DFT code for the band edges and the permittivity, and pydefect 0.10.1 for the correction", "known_error": "This sort of defect wasn't checked systematically, but donors' levels deeper than 0.1 eV were 0.4 eV from measured ones on average, and anion vacancies' 0.6 eV; formation energies were 0.5 eV off for Schottky and Frenkel pairs, nearly all in halides, and a like calculation of neutral oxygen vacancies was 0.8 eV off."}, "notes": ["Charges from +4 to −4 were calculated, in a supercell of 72 atoms whose images lie 9.9 Å apart. There, at one mean-value k-point, away from Γ, VASP relaxed 65 defect structures with PBEsol, and then, with r²SCAN, the best at each charge that the defect held. A relaxation stops, often at its first step in the second functional, once it is predicted to gain under 4 meV more in the first or 8 meV in the second, and that gain is counted. One that runs out of steps may have up to 50 meV left. The size correction (after Kumagai and Oba) uses a static permittivity of 4.7 to 5.0 by axis.", "Only the nearest neighbours are listed, so longer bonds may be left out.", "The remaining notes are on the crystal's structure and ground state.", "The gap in r²SCAN is typically 20 to 30% too narrow, by our tests."], "caution": "Some of these results are doubtful; see the notes after them.", "values": {"stable_charges": null, "transition_levels": null, "formation_energy_with_fermi_level_at_valence_band_top_eV": null, "formation_energy_with_fermi_level_in_mid_gap_eV": null}, "structure": {"cell": {"a": 9.877, "c": 5.465}, "sites": [["Ge", "3a", 0.2359, 0, "2/3"], ["Si", "3a", 0.7296, 0, "2/3"], ["Si", "6c", 0.232, 0.5026, 0.6811], ["O", "6c", 0.0582, 0.8527, 0.5585], ["O", "6c", 0.0658, 0.3701, 0.5717], ["O", "6c", 0.1408, 0.7072, 0.2306], ["O", "6c", 0.2095, 0.6407, 0.7957]], "relaxed_in": "r²SCAN", "starting_structure": "an ordered model of a disordered alloy, made by putting other elements into a structure from the Materials Project or the Crystallography Open Database and relaxing it with the learned potential PET-OMat"}, "ground_state": {"method": "r²SCAN", "program": "our DFT code", "energy_above_hull_meV_per_atom": 22, "magnetic_order": "none"}, "notes_on_the_results": {"notes": ["The band edges are HSE06's, by our DFT code, 7.0 eV apart. Aligned by the mean electrostatic potential, HSE06's valence-band top lies 0.87 eV below r²SCAN's, and its conduction-band bottom 0.35 eV above r²SCAN's, whose gap is 5.75 eV with the supercell's settings. Unless it is said below, a deep level stays put while those edges move, so its depth changes by that edge's shift.", "The defect's levels aren't settled, since at a charge of 0, −2 and −4 the whole cell rearranged. Started from the same rearrangement, the perfect supercell gains nothing that matters in PBEsol, so the rearrangement is the defect's own, and reaches too far for this cell.", "The study goes on without counting those runs of the defect, so none of the numbers below is settled. That leaves no calculated state at a charge of −4, though one there may be stable. It may lie far lower, so any formation energy below may be far too high, and any charge beyond those that were calculated is a guess. As the Fermi level rises through the gap, the defect's charge goes from +3 to +2, then 0, then −1, then −3. (+3/+2) lies 0.64 eV above the valence-band top and 6.33 eV below the conduction-band bottom. (+2/0) lies 2.43 eV above the valence-band top and 4.54 eV below the conduction-band bottom. It takes more than one electron at once (negative U), and there the charge +1 lies 0.39 eV higher. (0/−1) lies 3.78 eV above the valence-band top and 3.19 eV below the conduction-band bottom. (−1/−3) lies 4.54 eV above the valence-band top and 2.43 eV below the conduction-band bottom. It takes more than one electron at once (negative U), and there the charge −2 lies 0.20 eV higher.", "At a charge of −3, with one unpaired electron and 90% of the atoms' spin on two O, one O atom nearby moves 1.0 Å away from the site, and then has 1 Si at 1.60 Å, while one other O atom moves 1.0 Å away from the site. At a charge of −1, with one unpaired electron and 94% of the atoms' spin on two O, its 4 nearest O (at first 1.73 Å away) move by up to 0.4 Å inwards, and two O have formed a bond of 1.46 Å. At a charge of 0, its 4 nearest O (at first 1.73 Å away) move by up to 0.4 Å inwards, and 4 atoms have between them formed 2 O–O bonds of 1.47 Å. At a charge of +2, one O atom nearby moves 1.5 Å, into the empty site, and then has 2 O at 1.29 to 1.53 Å, while one other O atom moves 1.5 Å towards the site, and 4 atoms have between them formed 3 O–O bonds of 1.29 to 1.53 Å. At a charge of +3, with one unpaired electron and 97% of the atoms' spin on four O, one O atom nearby moves 1.9 Å, into the empty site, and then has 2 O at 1.35 to 1.52 Å, while one other O atom moves 1.8 Å, and 4 atoms have between them formed 3 O–O bonds of 1.35 to 1.52 Å.", "Formation energy, not settled: 8.05 eV with the Fermi level in mid-gap (2.56 eV at the valence-band top and 0.00 eV at the conduction-band bottom), under the conditions of growth that favour the defect most, with a chemical potential, counted from the element at 0 K, of −3.25 eV for Ge, in equilibrium with O₂ gas at 1000 K and 1 bar and solid GeO₂ from the Materials Project. Under the conditions that favour it least, it costs 3.25 eV more. These energies put the crystal 22 meV per atom above its competing phases of other formulas, which is within the functional's error, so it is taken as level with them, which narrows the chemical potentials' range or fixes them.", "At a charge of −1 the defect can capture a hole from the valence-band top, which frees 3.78 eV. Its luminescence isn't settled, since its levels aren't, so these numbers are only for information. The atoms then move, by 5.1 amu^½ Å in mass-weighted distance, and give 2.30 eV to phonons, so the emission peaks at 1.48 eV. Of that relaxation, 0.33 eV is the correction for the cell's size, mostly for the ions' polarisation beyond it. The motion and its forces are only those within the cell. By the forces that set off that motion, the phonons' mean energy is 42 meV, and so the Huang–Rhys factor is 55. That makes the band 0.73 eV wide at half its height in the cold, and 0.89 eV at 300 K. The two states' parabolas cross 0.24 eV up, which is the classical barrier to capture without light. Any error in HSE06's gap passes into these energies.", "At a charge of +4, 0, −1, −2 and −4 at least one starting structure didn't settle, or rearranged the whole cell, and is left out. At a charge of −2 or above, the vacancy's holes can bond the anions around it in many ways. So further starting structures brought those anions together, or moved one towards the empty site. The most promising new structures, if any, were also relaxed in r²SCAN, and count where it finds them clearly lower. A still lower one isn't ruled out.", "These further numbers aren't settled. States at a charge of 0, −2 and −4 aren't counted, since the whole cell rearranged. If they are counted, then by r²SCAN's own states, at +4, +3, +2, +1, 0, −1, −2, −3 and −4, (+2/0) lies 1.70 eV above the valence-band top, (0/−4) lies 2.48 eV below the conduction-band bottom and the uncounted state at a charge of −2 misses being stable by 0.63 eV. The formation energy in mid-gap is then 6.59 eV, under the conditions of growth that favour the defect most."]}, "run_times": {"this_property": ["Our DFT code, r²SCAN single point (36 atoms, 36 k-points): 25 s on 4 vCPUs (AMD EPYC).", "Our DFT code, HSE06 single point with band energies (36 atoms, 16 k-points, bands at 1 k-point): 73 s on 16 vCPUs (AMD EPYC).", "Our DFT code, r²SCAN single point with band energies (36 atoms, 45 k-points, bands at 4 k-points): 38 s on 4 vCPUs (AMD EPYC).", "Our DFT code, r²SCAN DFPT Γ-point phonons, permittivity and Born charges with their ground state (36 atoms, 36 k-points, further k-points of its own for the field's response): 1.9 min on 16 vCPUs (AMD EPYC).", "pydefect, finite-size charge corrections, 60 runs: 2 to 3 s each on 4 vCPUs (AMD EPYC), summing to 2.3 min.", "Its runs, timed or not, include those on the perfect crystal, and any on an element, but not those behind its hull of competing phases."]}}